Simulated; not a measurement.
{"formula": "Li2SnO3", "space_group": "C2/c", "property": "Seebeck coefficient against doping and temperature", "of": {"carriers": "holes"}, "method": {"name": "Boltzmann equation at a constant relaxation time, on HSE06's bands with spin–orbit coupling, as our own script fitted them to its levels and r²SCAN's", "program": "The DFT code and BoltzTraP2 26.3.1", "known_error": "In our only tests with gaps over 1 eV in r²SCAN, on three oxides and TiCoSb, whose gaps reach 2.2 eV, it fell short of all 14 measured coefficients, typically by a third."}, "notes": ["BoltzTraP2 interpolated the bands from 408 k-points that symmetry leaves distinct, and misses further points near the edges by about 4 meV.", "Each mass is that of one parabolic band with as many holes and the same conductivity or Seebeck coefficient.", "The values without an axis are for grains of all orientations side by side. In so low a symmetry the axes are the conductivity's principal ones, which are found anew at each doping and temperature.", "While one sign of carrier conducts, the coefficient depends on how the relaxation time changes with energy, and not on its length. The second set of values has scattering in proportion to the density of states, which in doped crystals missed measurements by more, nearly always falling short, and sometimes had the wrong sign.", "Doping only moves the Fermi level in the static crystal's bands, which is crude at 10²¹ per cm³. Phonon drag and polarons are left out, and whether the crystal can be so doped or so heated isn't calculated.", "The remaining notes are on the crystal's structure and ground state.", "The gap in r²SCAN is typically 20 to 30% too narrow, by our tests."], "caution": "Some of these results are doubtful; see the notes after them.", "values": {"net_doping_per_cm3": [1e+18, 1e+19, 1e+20, 1e+21], "seebeck_coefficient_microvolt_per_K": {"300 K": [772, 574, 377, 192], "600 K": [863, 664, 466, 271], "900 K": [906, 708, 509, 312]}, "seebeck_coefficient_with_scattering_by_density_of_states_microvolt_per_K": {"300 K": [695, 496, 300, 122], "600 K": [804, 606, 408, 217], "900 K": [866, 668, 470, 275]}, "seebeck_coefficient_by_axis_microvolt_per_K": {"best conducting": {"300 K": [769, 570, 374, 188], "600 K": [853, 655, 457, 261], "900 K": [891, 692, 494, 296]}, "second": {"300 K": [772, 574, 377, 191], "600 K": [867, 669, 471, 276], "900 K": [917, 719, 520, 324]}, "third": {"300 K": [781, 583, 386, 200], "600 K": [876, 678, 480, 285], "900 K": [922, 724, 525, 328]}}, "conductivity_over_relaxation_time_1e18_per_ohm_m_s": {"300 K": [0.011, 0.11, 1.1, 9.9], "600 K": [0.0072, 0.072, 0.71, 6.8], "900 K": [0.0055, 0.055, 0.54, 5.3]}, "conductivity_over_relaxation_time_by_axis_1e18_per_ohm_m_s": {"best conducting": {"300 K": [0.017, 0.17, 1.7, 15], "600 K": [0.011, 0.11, 1.1, 9.9], "900 K": [0.0076, 0.076, 0.76, 7.3]}, "second": {"300 K": [0.0089, 0.089, 0.88, 7.9], "600 K": [0.0058, 0.058, 0.57, 5.5], "900 K": [0.0046, 0.046, 0.45, 4.4]}, "third": {"300 K": [0.0074, 0.074, 0.73, 6.7], "600 K": [0.0052, 0.052, 0.51, 4.9], "900 K": [0.0042, 0.042, 0.42, 4.1]}}, "fermi_level_below_the_valence_band_top_eV": {"300 K": [-0.17, -0.11, -0.05, 0.02], "600 K": [-0.41, -0.29, -0.17, -0.05], "900 K": [-0.67, -0.49, -0.31, -0.13]}, "conductivity_mass_in_electron_masses": {"300 K": [2.5, 2.5, 2.5, 2.8], "600 K": [3.9, 3.9, 4.0, 4.2], "900 K": [5.2, 5.2, 5.2, 5.3]}, "seebeck_mass_in_electron_masses": {"300 K": [8.7, 8.7, 8.7, 8.9], "600 K": [8.7, 8.7, 8.7, 8.7], "900 K": [8.1, 8.1, 8.1, 8.1]}, "highest_power_factor_over_relaxation_time_1e10_W_per_m_K2_s": {"300 K": 36, "600 K": 50, "900 K": 52}, "doping_at_that_power_factor_per_cm3": {"300 K": 1e+21, "600 K": 1e+21, "900 K": 1e+21}, "seebeck_coefficient_at_that_power_factor_microvolt_per_K": {"300 K": 192, "600 K": 271, "900 K": 312}, "gap_of_these_bands_eV": 5.1}, "structure": {"cell": {"a": 5.287, "b": 9.182, "c": 9.984, "beta": 100.33}, "sites": [["Li", "4c", 0.25, 0.25, 0], ["Li", "4e", 0, 0.5852, 0.25], ["Li", "8f", 0.2354, 0.4222, 0.4991], ["Sn", "4e", 0, 0.2497, 0.25], ["Sn", "4e", 0, 0.9172, 0.25], ["O", "8f", 0.1108, 0.0832, 0.1331], ["O", "8f", 0.1346, 0.4076, 0.1305], ["O", "8f", 0.1362, 0.2404, 0.6331]], "relaxed_in": "r²SCAN", "starting_structure": "a calculated one from the Materials Project"}, "ground_state": {"method": "r²SCAN", "program": "dft", "energy_above_hull_meV_per_atom": 0, "magnetic_order": "none"}, "notes_on_the_results": {"notes": ["The bands are r²SCAN's, corrected by a fit to HSE06's own levels at 41 k-points. Near the edges the fit misses a point that is left out of it by about 8 meV, on average.", "The bands have a gap of 5.10 eV, against a gap of 4.12 eV in r²SCAN with spin–orbit coupling.", "Within 0.3 eV of their top, the valence bands have maxima at the zone-boundary point k = (0, 1, 0) (one valley, shared by 2 bands), at a point near k = (0.5, 0.43, 0.11) (4 valleys), at a point near k = (0.52, 0, −0.19) (2 valleys, 0.06 eV lower), at the zone-boundary point k = (0, 1, 0) (one valley, 0.06 eV lower) and further off at other points. Here k is in the reciprocal axes of the conventional cell. Near the valence band's top the fit misses one of HSE06's own levels by 32 meV, so a valley there may be only the fit's, and the holes' masses and coefficients may be well off. Valleys with a barrier of under 15 meV between them count as one.", "The highest power factor is sought among the dopings of 10¹⁷ to 10²¹ per cm³ that give the coefficient the carriers' own sign, and leave the Fermi level within 0.5 eV of the gap. At 300, 600 and 900 K it is still rising at one of those limits."]}, "run_times": {"this_property": ["r²SCAN+SOC single point with band energies, 9 runs (24 atoms, 45 k-points): from 22 s (bands at 7 k-points) to 88 s (bands at 80 k-points) on 16 vCPUs (Intel Xeon), summing to 7.7 min.", "Gaussian-process model of a hybrid's correction to the bands, 3 runs: 2 s each on 4 vCPUs (AMD EPYC), summing to 6 s.", "HSE06+SOC single point with band energies, 3 runs (24 atoms, 24 k-points, light settings): from 2.9 min (bands at 12 k-points) to 3.4 min (bands at 9 k-points) on 16 vCPUs (Intel Xeon), summing to 9.7 min.", "BoltzTraP2, band interpolation and Boltzmann transport (24 atoms, 20 bands, 408 irreducible k-points): 4 s on 4 vCPUs (AMD EPYC).", "BoltzTraP2, band interpolation and search for valleys (24 atoms, 20 bands, 408 irreducible k-points): 2 s on 4 vCPUs (AMD EPYC).", "Together these used 4.6 vCPU-hours."]}}